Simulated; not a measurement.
{"formula": "EuMnO3", "space_group": "Pnma", "property": "a calculation that gave no result", "of": "relaxed structure and ground state", "method": {"name": "LAK", "program": "VASP 6.6.1", "in_general": "The crystal is relaxed with density functional theory in VASP, a plane-wave PAW code, using LAK, a meta-GGA functional, with spin. DFT starts from a learned potential's guess (PET-MAD or PET-OMat) where that lies near the starting structure, and from the starting structure too where the guess goes far. A few collinear magnetic orders are tried wherever a moment survives, and the relaxation keeps the starting symmetry unless such an order lowers it. All this is at 0 K, for perfectly ordered crystals, without zero-point energy, spin–orbit coupling, a Hubbard U or long-range dispersion forces. VASP gives the energies, forces and stresses, and our own optimiser moves the atoms and the cell, with the stress corrected for the finite cutoff."}, "notes": ["Its times may leave out other runs that it had begun."], "structure": {"relaxed_in": null, "starting_structure": "a measured one from the Crystallography Open Database", "before_relaxation": {"space_group": "Pnma", "cell": {"a": 5.866, "b": 7.448, "c": 5.34}, "sites": [["Eu", "4c", 0.0759, 0.25, 0.4841], ["Mn", "4a", 0, 0, 0], ["O", "4c", 0.47, 0.25, 0.6], ["O", "8d", 0.1746, 0.5487, 0.7065]]}}, "notes_on_the_results": {"notes": ["It was stopped before it finished."]}, "run_times": {"this_calculation": ["VASP, LAK single point, 5 runs (20 atoms, spin-polarised, light settings): from 23 min (24 k-points) to 1.9 h (72 k-points) on 4 vCPUs, summing to 4.9 h.", "VASP, LAK single point, 17 runs (spin-polarised): from 16 min (20 atoms, 72 k-points, light settings) to 7.2 h (40 atoms, 32 k-points, light settings) on 16 vCPUs, summing to 33 h.", "VASP, LAK single point (20 atoms, 200 k-points, spin-polarised): 5.0 h on 32 vCPUs (AMD EPYC).", "The learned potential PET-OMat, finite-difference Hessian to precondition DFT's relaxation, 11 runs: from 9 s to 15 s (both of those: 20 atoms) on 4 vCPUs, summing to 2.2 min.", "VASP, LAK relaxation, 3 runs (20 atoms, spin-polarised): from 45 min (36 k-points, 4 steps) to 89 min (36 k-points, 7 steps) on 16 vCPUs, summing to 3.5 h.", "VASP, LAK relaxation, 7 runs (20 atoms, spin-polarised): from 62 min (200 k-points, 4 steps) to 7.1 h (200 k-points, 6 steps) on 32 vCPUs, summing to 20 h.", "VASP, LAK single point, with its SCF unconverged, 42 runs (spin-polarised, light settings): from 2.0 h (20 atoms, 72 k-points) to 14 h (40 atoms, 32 k-points) on 16 vCPUs, summing to 173 h.", "VASP, check of an input that wasn't run, unfinished, 22 runs: 1 to 2 s each on 16 vCPUs, summing to 39 s.", "VASP, LAK single point, unfinished, 2 runs (20 atoms, 72 k-points, spin-polarised, light settings): 6.0 h each on 4 vCPUs (AMD EPYC).", "VASP, LAK single point, unfinished (40 atoms, 36 k-points, spin-polarised, light settings): 6.0 h on 16 vCPUs (AMD EPYC).", "VASP, LAK single point, unfinished (40 atoms, 96 k-points, spin-polarised): 10 h on 32 vCPUs (AMD EPYC).", "VASP, LAK relaxation, unfinished (40 atoms, 48 k-points, spin-polarised): 5.0 h on 32 vCPUs (AMD EPYC).", "Together these used 4808 vCPU-hours."]}}